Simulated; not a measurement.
{"formula": "LiCaBi", "space_group": "Pnma", "property": "refractive index and optical absorption", "method": {"name": "r²SCAN+rVV10 by independent particles, moved to HSE06's gap, without excitons, local fields, phonons or spin–orbit coupling", "program": "dft", "known_error": "In our test on PbTe, whose gap spin–orbit coupling nearly closes, this method falsely made it a solar cell of 28% efficiency."}, "notes": ["If p, d or f levels of Bi form a band edge, spin–orbit coupling mixes them, which can brighten a weak or forbidden transition, though not one that parity forbids, and can shrink the spread between polarisations.", "The onsets share the error of HSE06's gap. In our tests on 56 compounds of Tl, Pb or Bi, HSE06 without spin–orbit coupling missed the measured gap by 0.5 eV on average, and was usually too wide.", "The remaining notes are on the crystal's structure and ground state.", "The ground state's two gaps alone don't show whether spin–orbit coupling has inverted the bands.", "Without spin–orbit coupling, the gap in r²SCAN+rVV10 of a compound of Pb, Bi or Po can be far wider than the real one, as it is in PbTe and Bi₂Te₃.", "With spin–orbit coupling a gap in r²SCAN+rVV10 is usually too narrow, unless the bands are inverted, so it needn't be nearer the real one than the gap without."], "caution": "Some of these results are doubtful; see the notes after them.", "values": {"refractive_index_at_long_wavelengths": 3.21, "electronic_permittivity": 10.3, "refractive_index_at_589_nm": 4.14, "refractive_index_at_589_nm_by_polarisation": {"along a": 4.02, "along b": 4.16, "along c": 4.23}, "birefringence_at_long_wavelengths": 0.041, "birefringence_at_589_nm": 0.212, "abbe_number": null, "onset_of_direct_absorption_at_1_per_μm_eV": 1.68, "onset_above_band_gap_eV": 0.64, "onset_of_direct_absorption_at_10_per_μm_eV": 2.16, "direct_absorption_at_589_nm_per_μm": 8.6, "efficiency_of_an_ideal_solar_cell_0.5_μm_thick_by_direct_absorption_percent": 17.4}, "structure": {"cell": {"a": 7.752, "b": 4.698, "c": 8.441}, "sites": [["Li", "4c", 0.1513, 0.25, 0.072], ["Ca", "4c", 0.0105, 0.25, 0.7026], ["Bi", "4c", 0.2679, 0.25, 0.4001]], "relaxed_in": "r²SCAN+rVV10", "starting_structure": "a calculated one from the Materials Project"}, "ground_state": {"method": "r²SCAN+rVV10", "program": "dft", "energy_above_hull_meV_per_atom": 0, "magnetic_order": "none"}, "notes_on_the_results": {"notes": ["Spin–orbit coupling takes much of HSE06's gap, so this spectrum, which lacks it, may be far from the real one.", "Every transition is moved up by 0.18 eV, which makes the least direct gap 1.04 eV, as in HSE06. That is also its band gap.", "The transition across r²SCAN+rVV10's least direct gap, at Γ, is forbidden or nearly so: its Kane energy 2|p|²/m is under 0.01 eV. The first transition at that point whose mean Kane energy is 1 eV or more lies 0.66 eV higher.", "Direct absorption that is under 1 per μm, but can still matter in a thick piece, begins at the least direct gap of 1.04 eV.", "Some polarisation reaches 1 per μm at 1.64 eV, and at 1.81 eV all of them do, a spread of 0.17 eV. By axis, it is first reached at 1.64 eV along a, 1.79 eV along b and 1.81 eV along c.", "Up to 8 eV, the mean ε₂, smoothed, has a peak of 24 at 3.2 eV.", "Light of 589 nm lies above the direct gap, so the index there is the real part of a complex one, which we haven't tested and which can change fast with the wavelength. The mean index rises by 0.3676 from 656 to 486 nm, for an Abbe number of 8.6, which doesn't count, since the crystal absorbs at or near those wavelengths.", "Sunlight (AM1.5G) offers 46.0 mA/cm² above the band gap of 1.04 eV, of which a film 500 nm thick on a mirror, with no reflection at its front, absorbs 25.7. With only the radiative loss of a perfect absorber with that gap, a film's efficiency would be 17.4%.", "Spin–orbit coupling, which is left out, narrows the least direct gap by 0.57 eV, and may move the onsets by as much. The absorption at 589 nm could then be much stronger. A solar cell's efficiency could be far from this one.", "Spin–orbit coupling may invert these bands, which would make this spectrum's edge false."]}, "run_times": {"this_property": ["HSE06 single point with band energies (12 atoms, 54 k-points, bands at 4 k-points): 24 s on 16 vCPUs (AMD EPYC).", "r²SCAN+rVV10 single point with independent-particle optics, 2 runs (12 atoms, 108 k-points): 50 s (1 k-point for the optics, 39 empty bands) and 18 min (76 empty bands) on 4 vCPUs (AMD EPYC).", "Together these used 81 vCPU-minutes."]}}